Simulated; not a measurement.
{"formula": "Sc2ZrGa3", "space_group": "Cmmm", "property": "orbital make-up of the electronic states", "method": {"name": "r²SCAN, with Löwdin's projections of the states", "program": "our DFT code", "known_error": "In our tests on 61 crystals, our DFT code and VASP agreed within 0.05 eV on a centre and 1 point on a share nine times in ten, but another choice of orbitals often changes a share by 10 to 60% of itself, and typically moves a centre by 0.1 eV, or by 0.3 for an early metal's d and 0.7 for a metal's p."}, "notes": ["Our DFT code projects the states on free atoms' orbitals, made orthogonal by Löwdin's method, and our own script averages over energy, so counts and shares are approximate.", "A shell's centre is the mean energy of the middle 80% of its filled states, over all its element's atoms, and its marks are the means around their 10% and 90% points. Its count includes its share of the bonds, so a formally empty shell has one too.", "Energies are from the Fermi level, and states are counted down to −17 eV. A shell may have gaps between its marks, so its centre is a mean and needn't be a level. Weight in a distant band can pull a mark far out, and the centre too.", "Densities of states are of both spins, and are converged to about 5%, except beside narrow peaks and in dips. Those at the Fermi level are averaged over about 0.1 eV, so beside a steep edge they take in its tail.", "The rest of the states lies in shells that aren't named, such as most elements' outer s, or in no orbital, as between the atoms. Most metals' empty p shells aren't projected on, so their neighbours' counts and shares take in part of that weight.", "The d shell of Sc is wide enough to take in part of the neighbours' states, so its weight in the filled states and at the Fermi level can be too high."], "structure": {"cell": {"a": 4.853, "b": 14.511, "c": 3.189}, "sites": [["Sc", "4i", 0, 0.3349, 0], ["Zr", "2a", 0, 0, 0], ["Ga", "2c", 0.5, 0, 0.5], ["Ga", "4j", 0, 0.169, 0.5]], "relaxed_in": "r²SCAN", "starting_structure": "a calculated one from the Alexandria database"}, "values": {"filled_shells": {"Sc 3d": {"electrons_per_atom": 1.9, "centre_eV": -2.11, "lower_mark_eV": -6.1, "upper_mark_eV": -0.3}, "Zr 4d": {"electrons_per_atom": 3.2, "centre_eV": -2.21, "lower_mark_eV": -6.1, "upper_mark_eV": -0.4}, "Ga 4s": {"electrons_per_atom": 1.2, "centre_eV": -6.95, "lower_mark_eV": -8.7, "upper_mark_eV": -3.6}, "Ga 4p": {"electrons_per_atom": 2.3, "centre_eV": -2.95, "lower_mark_eV": -6.6, "upper_mark_eV": -1.2}}, "states_at_the_fermi_level_per_eV_per_atom": 0.61, "mean_states_per_eV_per_atom_in_ranges_from_the_fermi_level": {"−1.5 to 0 eV": 0.47, "−0.3 to 0 eV": 0.46, "0 to 0.3 eV": 0.86, "0 to 1.5 eV": 1.03}, "shares_at_the_fermi_level_percent": {"Sc 3d": 45, "Zr 4d": 29, "Ga 4p": 15, "Ga 4s": 5, "the rest": 7}, "states_at_the_fermi_level_per_eV_per_atom_of_its_element": {"Sc 3d": 0.82, "Zr 4d": 1.05, "Ga 4s": 0.061, "Ga 4p": 0.19}}, "ground_state": {"method": "r²SCAN", "program": "our DFT code", "energy_above_hull_meV_per_atom": 129, "magnetic_order": "none"}, "notes_on_the_results": {"notes": ["Within 1.5 eV of the Fermi level the density of states, per eV and atom and averaged over about 0.1 eV, is highest (1.33) at +0.45 eV. Within 1.5 eV of the Fermi level it is lowest (0.34) at −0.60 eV."]}, "run_times": {"this_property": ["Our DFT code, r²SCAN single point with density of states (6 atoms, 704 k-points, 4,116-point k-mesh for the density of states): 15 s on 16 vCPUs (AMD EPYC)."]}}